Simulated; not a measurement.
{"formula": "C11H18EuI2N4O3", "space_group": "P-1", "property": "magnetic ordering temperature, exchange couplings and magnons", "method": {"name": "r²SCAN+U (U = 5.4 eV on Eu) linear response, with a classical Monte Carlo", "program": "The DFT code and UppASD 6.0.2", "known_error": "It gave 0.5 to 2.9 times the measured one, and came within a quarter for none."}, "notes": ["These values belong to the calculated collinear order, which may well not be the real one, and another order would have others.", "The spins are turned slightly, with all the electrons free to relax, and the energy is mapped on E = −Σ J e·e over pairs of unit vectors, so a positive J favours parallel spins.", "The model leaves out anisotropy, which can hold a collinear order against a small gain.", "The Curie–Weiss temperature is much rougher than an ordering temperature, and can have the wrong sign where couplings compete.", "A coupling's neighbours are the number of such pairs that an atom of its first site has, on average.", "With the same couplings, quantum spins S would have mean-field and Curie–Weiss temperatures (S + 1)/S times as large as these classical ones.", "The model leaves out the spins' dipolar energy, which matters where they order at a few kelvin.", "With a U the couplings and magnons may still be too strong. Classical spins order too low, which can hide that in the temperature.", "The values leave out spin–orbit coupling.", "The remaining notes are on the crystal's structure and ground state.", "r²SCAN can make the volume of a compound of divalent Eu 5% too small.", "r²SCAN puts europium's filled 4f states too high, so the real gap may be much wider than r²SCAN's.", "r²SCAN+rVV10 can choose the wrong magnetic order, or give one to a crystal that really has none."], "caution": "Some of these results are doubtful; see the notes after them.", "values": {"curie_temperature_K": null, "mean_field_temperature_K": null, "curie_weiss_temperature_K": 0.75, "model_keeps_the_order": false, "magnon_bandwidth_meV": null, "mean_spins_with_what_they_induce_μB": {"Eu": 7.0}, "chief_couplings": [{"pair": "Eu–Eu", "distance_Å": 6.8, "neighbours": 1, "J_meV": 0.01}, {"pair": "Eu–Eu", "distance_Å": 6.9, "neighbours": 1, "J_meV": 0.19}]}, "structure": {"cell": {"a": 8.471, "b": 9.187, "c": 11.452, "alpha": 92.42, "beta": 94.61, "gamma": 95.23}, "sites": [["N", "2i", 0.0217, 0.058, 0.3532], ["N", "2i", 0.0674, 0.8774, 0.1086], ["N", "2i", 0.1382, 0.1583, 0.5395], ["N", "2i", 0.1572, 0.9318, 0.9216], ["H", "2i", 0.0062, 0.6278, 0.3468], ["H", "2i", 0.0521, 0.4711, 0.1926], ["H", "2i", 0.0861, 0.166, 0.2068], ["H", "2i", 0.1151, 0.6039, 0.7358], ["H", "2i", 0.1434, 0.5073, 0.8673], ["H", "2i", 0.1847, 0.7299, 0.2052], ["H", "2i", 0.2613, 0.3638, 0.3228], ["H", "2i", 0.2868, 0.3495, 0.5419], ["H", "2i", 0.318, 0.8914, 0.6257], ["H", "2i", 0.339, 0.819, 0.8655], ["H", "2i", 0.3664, 0.6772, 0.0465], ["H", "2i", 0.4164, 0.4629, 0.8304], ["H", "2i", 0.3965, 0.5425, 0.2265], ["H", "2i", 0.4374, 0.5021, 0.6802], ["H", "2i", 0.4098, 0.0046, 0.3527], ["H", "2i", 0.4413, 0.9853, 0.201], ["H", "2i", 0.4552, 0.1625, 0.2707], ["H", "2i", 0.5019, 0.2552, 0.6626], ["Eu", "2i", 0.1797, 0.1376, 0.768], ["C", "2i", 0.0433, 0.0584, 0.471], ["C", "2i", 0.0606, 0.9486, 0.0082], ["C", "2i", 0.0689, 0.5131, 0.7859], ["C", "2i", 0.1008, 0.1665, 0.3018], ["C", "2i", 0.1778, 0.7835, 0.1224], ["C", "2i", 0.1988, 0.2759, 0.3655], ["C", "2i", 0.2137, 0.2671, 0.4862], ["C", "2i", 0.2631, 0.8337, 0.9361], ["C", "2i", 0.2785, 0.755, 0.0364], ["C", "2i", 0.4754, 0.4355, 0.7526], ["C", "2i", 0.478, 0.0489, 0.2828], ["O", "2i", 0.0732, 0.377, 0.7204], ["O", "2i", 0.3553, 0.9619, 0.6913], ["O", "2i", 0.4345, 0.2824, 0.7237], ["I", "2i", 0.2726, 0.6942, 0.4748], ["I", "2i", 0.2967, 0.2975, 0.0277]], "relaxed_in": "r²SCAN+rVV10", "starting_structure": "a measured one from the Crystallography Open Database"}, "ground_state": {"method": "r²SCAN+rVV10", "program": "dft", "energy_above_hull_meV_per_atom": 198, "magnetic_order": "ferromagnetic", "kind_of_order_is_decided_in_this_method": false}, "notes_on_the_results": {"notes": ["Europium's couplings are weak, so they can be sensitive to the PAW data, to the U, and to the orbitals on which that acts, which here are orthogonalised pseudo-atomic ones.", "In this calculation it is an insulator, with a gap of 0.65 eV. That is judged on a k-mesh, between whose points so narrow a gap may close.", "All of one atom's couplings add up to: Eu +0.20 meV. The model fades them out between 7 and 14 Å, and each sum is of the faded ones, though the chief couplings are given whole.", "Cooled in UppASD, the model ends in another collinear order, 0.01 meV per spin below this order. That gain is 6.1% of the cooled state's energy. In that state the Eu–Eu pairs at 7.94 Å that are parallel in this order have a mean cosine of −1.00, and the Eu–Eu pairs at 9.19 Å that are parallel in this order have a mean cosine of −1.00.", "In a classical Monte Carlo (UppASD) the cooled state orders at 0.07 K, against 0.80 K in mean field. Since that state isn't the collinear order that was calculated, neither of its temperatures is given as a value.", "The response is on a k-mesh of 40 points, with a smearing of 0.05 eV.", "The remaining notes are on the crystal's structure and ground state.", "Its volume ends 5% smaller than in the measured structure from which it began. The calculation leaves out thermal and zero-point expansion.", "The magnetic order is undecided, since the lowest states are too close to rank with confidence.", "The ground state's band edges weren't searched for again with spin–orbit coupling, so its gap with that may be too wide."]}, "run_times": {"this_property": ["r²SCAN+U single point (78 atoms, 24 k-points, spin-polarised, light settings): 27 s on 16 vCPUs (AMD EPYC).", "r²SCAN+U single point with exchange couplings (78 atoms, 40 k-points, spin-polarised): 16 min on 16 vCPUs (Intel Xeon).", "UppASD, classical Heisenberg Monte Carlo temperature scan with the model's ground state (2 spins and 24 couplings per cell, supercells of some thousands of spins): 2.6 min on 2 vCPUs (AMD EPYC).", "Together these used 4.5 vCPU-hours."]}}